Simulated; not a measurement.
{"formula": "NbON", "space_group": "P2_1/c", "property": "point defect", "of": {"defect": "C on O's site"}, "method": {"name": "r²SCAN supercell at one k-point, searched from several starting structures in PBEsol, relaxed in VASP, given its energies by single points in our DFT code, corrected for its size, and set against HSE06's band edges", "program": "VASP 6.6.1 for the supercells' structures, with our DFT code for their energies, our DFT code for the band edges and the permittivity, and pydefect 0.10.1 for the correction", "known_error": "Twenty-four acceptors' levels were 0.26 eV from measured ones on average, and mostly too deep; formation energies were 0.5 eV off for Schottky and Frenkel pairs, nearly all in halides, and a like calculation of neutral oxygen vacancies was 0.8 eV off. All those tests but the oxygen vacancies' had VASP's energies for the supercells, and not our DFT code's. The cells weren't relaxed again in our DFT code, which would usually change the energies only slightly. A capture's relaxation and emission peak are more sensitive to that."}, "notes": ["Charges from +4 to −2 were calculated, in a supercell of 96 atoms whose images lie 10.4 Å apart. There, at one mean-value k-point, away from Γ, VASP relaxed 21 defect structures with PBEsol, and then, with r²SCAN, the best at each charge that the defect held. A relaxation stops, often at its first step in the second functional, once it is predicted to gain under 4 meV more in the first or 8 meV in the second, and that gain is counted. One that runs out of steps may have up to 50 meV left. The size correction (after Kumagai and Oba) uses a static permittivity of 22 to 40 by axis.", "No charge more positive than +4 was calculated, though it may reach one, so a level may be missing, and the formation energy too high. Only the nearest neighbours are listed, so longer bonds may be left out. In such a compound of Nb, HSE06's gap may be too wide as well as too narrow, and the levels' depths err with it. The edges' error also passes into the formation energies of charged states, and of those with a shallow or localised carrier.", "The remaining notes are on the crystal's structure and ground state.", "The gap in r²SCAN is typically 20 to 30% too narrow, by our tests."], "values": {"host_band_gap_eV": 2.76, "stable_charges": null, "transition_levels": [{"charges": "+4/+2", "above_valence_band_eV": 1.56, "below_conduction_band_eV": 1.21}, {"charges": "+2/-2", "above_valence_band_eV": null, "below_conduction_band_eV": null}], "formation_energy_with_fermi_level_at_valence_band_top_eV": {"+4": -2.92, "+3": -0.91, "+2": null, "+1": 2.2, "0": 4.9, "-1": 6.46, "-2": 8.18}, "formation_energy_with_fermi_level_in_mid_gap_eV": null, "growth_for_these_energies": {"chemical_potentials_from_elements_at_0_K_eV": {"C": 0.0, "O": -3.3}, "in_equilibrium_with": ["elemental C", "solid Nb₅N₆ from the Materials Project", "solid Nb₁₂O₂₉ from the Materials Project"]}}, "structure": {"cell": {"a": 4.982, "b": 5.04, "c": 5.197, "beta": 99.72}, "sites": [["Nb", "4e", 0.2074, 0.0483, 0.2804], ["O", "4e", 0.4394, 0.1782, 0.6503], ["N", "4e", 0.0547, 0.7451, 0.5253]], "relaxed_in": "r²SCAN", "starting_structure": "a measured one from the Crystallography Open Database"}, "ground_state": {"method": "r²SCAN", "program": "our DFT code", "energy_above_hull_meV_per_atom": 0, "magnetic_order": "none"}, "notes_on_the_results": {"notes": ["Aligned by the mean electrostatic potential, HSE06's valence-band top lies 0.52 eV below r²SCAN's, and its conduction-band bottom 0.29 eV above r²SCAN's, whose gap is 1.95 eV with the supercell's settings. Unless it is said below, a deep level stays put while those edges move, so its depth changes by that edge's shift.", "The formation energies and levels are from single points in our DFT code with r²SCAN, at the same k-point, on the structures that VASP relaxed: the perfect cell's and the defect's at charges of +4, +3, +2, +1, 0, −1 and −2. The elements' energies are our DFT code's too, as the chemical potentials are. The structures, the spins, the orbitals that decide which states count and the relaxation that follows a capture are VASP's. So are r²SCAN's own gap and band edges above.", "The level (+4/+2) takes more than one electron at once (negative U), and there the charge +3 lies 0.45 eV higher.", "At a charge of −2, it has 3 Nb at 1.94 to 2.13 Å, where O had 3 Nb at 1.99 to 2.17 Å. At a charge of +2, it has 1 N at 1.28 Å and 1 Nb at 2.14 Å, where O had 3 Nb at 1.99 to 2.17 Å (of which 2 Nb are now 2.20 to 2.98 Å away), and lies 0.8 Å off the site, and one N atom has moved 0.8 Å towards the defect's site. At a charge of +4, it has 1 O at 1.32 Å, 1 N at 1.35 Å and 1 Nb at 2.28 Å, where O had 3 Nb at 1.99 to 2.17 Å (of which 2 Nb are now 2.55 to 3.02 Å away), and lies 1.4 Å off the site.", "By these energies the crystal can't form from N₂ and O₂ at 1000 K and 1 bar (−1.03 eV for N and −1.10 eV for O), so the growth that needs the least of those gases is taken, whether or not it is the best.", "With the Fermi level near enough to the valence-band top its energy is below zero, so it would form until it had pushed the Fermi level back.", "With two or more holes, this defect may have a lower structure than the search found, since the atoms around it can then bond or move in more ways than were tried. So the values that this is likeliest to change aren't given, and the others are for the structures that were found."]}, "run_times": {"this_property": ["Our DFT code, r²SCAN single point, 9 runs: from 10 s (12 atoms, 80 k-points) to 70 s (96 atoms, 1 k-point, spin-polarised, charged cell) on 4 vCPUs (Intel Xeon), summing to 6.7 min.", "Our DFT code, HSE06 single point with band energies (12 atoms, 80 k-points, bands at 5 k-points): 65 s on 16 vCPUs (AMD EPYC).", "Our DFT code, r²SCAN single point with band energies (12 atoms, 160 k-points, bands at 4 k-points): 11 s on 4 vCPUs (AMD EPYC).", "Our DFT code, r²SCAN DFPT Γ-point phonons, permittivity and Born charges with their ground state (12 atoms, 120 k-points, further k-points of its own for the field's response): 26 s on 16 vCPUs (AMD EPYC).", "pydefect, finite-size charge corrections, 25 runs: 2 to 3 s each on 4 vCPUs (AMD EPYC), summing to 63 s.", "Its runs, timed or not, include those on the perfect crystal, and any on an element, but not those behind its hull of competing phases."]}}